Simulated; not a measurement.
{"fragment": "N", "formula": "N", "face": "Mo(111)", "about": "Part of a network of reactions for the thermal atomic layer deposition of Mo on itself. The slab was cut from the crystal at rev-vdW-DF2's lattice (a = 3.149 Å), and is 9.7 Å thick, with its lowest 50% of atoms held. In rev-vdW-DF2 its surface energy is 8% above that of the lowest face that was tried, (110). In rev-vdW-DF2's tests of this slab with Cl, CO and an adatom, a finer k-mesh than the energies' moved an energy of adsorption by up to 0.03 eV (1.5%), a wider cell (where the site was the same) by 0.010 eV (0.6%), and more held layers by 0.06 eV (3.7%), where the percentages are of those energies' mean size.", "method": "Plane-wave PAW DFT. rev-vdW-DF2 made the structures and vibrations, from starts that learned potentials proposed, and r²SCAN+rVV10, optB88-vdW and RPBE are single points on those structures. optB88-vdW is close kin to rev-vdW-DF2, so their agreement shows little, and RPBE has no dispersion, so it binds large fragments too weakly. A star marks what is adsorbed. Each fragment is alone in its cell on a clean face, where a film that grows is crowded and rough. Energies are electronic, with no zero-point energy unless they say so. The slab is Mo84, with its lowest 42 atoms held, in a cell of 1.20 nm² by 25 Å, with a dipole correction. Its k-mesh is 2×2 shifted for structures and 3×3 shifted for energies, which are extrapolated from a Gaussian smearing of 0.2 eV. Each energy had a search for lower electronic states. rev-vdW-DF2's also tested for a magnet, and the other methods have spin only where it found one. Free molecules and solids were relaxed in rev-vdW-DF2 too, in cells and meshes of their own, and each method has one cutoff for them and the slab. Atoms count as bonded within 1.22 times the sum of their covalent radii plus 0.1 Å, and hollows of different stacking aren't told apart. Wavenumbers are with the slab held still, so by the reduced mass the stretch of a bond to one of its atoms is too low, by up to about half where that atom is much the lighter.", "search": "The learned potential PET-MAD relaxed 32 starts, which were made by docking it at random sites. Another learned potential relaxed 48 more starts. DFT relaxed 2 of the proposed structures.", "known_errors": ["Against 9 binding energies of H, O and small molecules on Ru, Rh and Ir, derived from measurements, the mean absolute error was 0.33 eV (29% of the mean size) in rev-vdW-DF2, 0.49 (43%) in r²SCAN+rVV10, 0.33 (29%) in optB88-vdW and 0.29 (25%) in RPBE. In rev-vdW-DF2, all of them were too strong. RPBE's error is mostly that of NH₃ and two alkanes, which it binds too weakly or not at all. In rev-vdW-DF2, 7 differences between them of over 0.2 eV (0.61 on average) were 25% off, and 100% had the right sign. So rev-vdW-DF2 missed our pass mark (0.2 eV and 25%, with differences under 50% off and 85% right in sign). Trends between faces are barely tested. No measured case had a halogen, a precursor or a large ligand, or was on Mo or a compound.", "A random 75 early fragments were searched again, about three times as hard and from another seed. In rev-vdW-DF2 that found a state over 0.1 eV lower (3% of a mean formation energy) in 6 of them, by at most 0.8 eV. The larger ones among them had had about 50 to 65 starts on PET-MAD, where later ones have 112."], "formation_energy_eV": {"reaction": "NH3(g) → N* + 1.5 H2(g)", "rev-vdW-DF2": -0.74, "r²SCAN+rVV10": -0.67, "optB88-vdW": -0.75, "RPBE": -0.27, "range": "0.48 eV, 79% of their mean size (0.08 eV without RPBE)", "signs": "agree"}, "in_rev-vdW-DF2": {"bonded": "N to 4 Mo", "bonds_to_the_slab_Å": {"N1–Mo(s)": [2.03, 2.08, 2.08, 2.12]}, "bader_charge_e": -1.29, "work_function_eV": {"clean": 4.27, "with_it": 4.27}, "d_band_centre_of_the_bonded_atoms_when_clean_eV": -0.17, "largest_move_of_a_slab_atom_Å": 0.23, "wavenumbers_cm-1": "365 418 499", "structure_Å": "N1 0.00 0.00 0.35; Mo(s) -0.38 1.09 -1.42; Mo(s) 0.55 -1.60 -0.76; Mo(s) 1.97 0.59 0.07; Mo(s) -1.92 -0.76 0.06"}, "run_times": ["a search for a fragment's poses with the learned potential PET-MAD (85 atoms): 43 s on 16 vCPUs (Intel Xeon).", "relaxations with a learned potential, and not DFT (85 atoms): 4 s on one shared H100.", "rev-vdW-DF2 relaxation of a slab, 3 runs (84 to 85 atoms): 71 to 244 s each on 16 vCPUs (AMD EPYC, Intel Xeon).", "rev-vdW-DF2 single point on a slab, with a search for lower electronic states, 3 runs (84 to 85 atoms): 55 to 929 s each on 16 vCPUs (AMD EPYC, Intel Xeon).", "r²SCAN+rVV10 single point on a slab, with a search for lower electronic states, 2 runs (84 to 85 atoms): 183 to 226 s each on 16 vCPUs (AMD EPYC).", "optB88-vdW single point on a slab, with a search for lower electronic states, 2 runs (84 to 85 atoms): 81 to 109 s each on 16 vCPUs (AMD EPYC, Intel Xeon).", "RPBE single point on a slab, with a search for lower electronic states, 2 runs (84 to 85 atoms): 58 to 168 s each on 16 vCPUs (AMD EPYC, Intel Xeon).", "rev-vdW-DF2 force constants of an adsorbate by finite differences in the DFT code (85 atoms): 520 s on 16 vCPUs (Intel Xeon)."]}